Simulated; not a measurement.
{"material": "amorphous SiO₂/largely crystalline HfO₂ with an oxide layer of 75% Sn and 25% Ca", "family": "dipole layers between amorphous silica and largely crystalline hafnia", "design": {"dopant": "Ca", "codopant": "Sn", "share": 75}, "added_cations_1e14_per_cm2": {"Ca": 1.81, "Sn": 5.44}, "method": "Learned potentials made this structure. NEP89 quenched the two films, and PET-MAD relaxed them, and then, with every mass set to 25 u, melted the middle of the stack at 5000 K, held it at 3200 K for 4.5 ps, cooled it to 1400 K in 9 ps and then to 100 K, and relaxed it. r²SCAN at 500 eV (PAW, Γ point, dipole correction) then relaxed it for up to 12 steps, towards 0.12 eV/Å. Atoms tagged 0 stayed where the potentials put them, and those tagged 2 moved as one body. The undoped stacks' and crystalline oxides' values were calculated beforehand in the DFT code, with the same PAW files. A threshold shift is the vacuum step of a blank, which is the same stack with a layer of HfO₂, less this stack's.", "check_against_measurements": "This method missed its check: for six elements, differences between mean shifts were 0.32 V off, where 0.25 was allowed and predicting no change gives 0.44. That supports a large change's direction, and not its size. The other quantities are unchecked. No measured shift was compared for Ca. No measured shift was compared for Sn.", "limits": "There is no silicon channel, gate metal or fixed charge, and the layer was put at the interface by hand. The potentials have no explicit long-range electrostatics. PET-MAD's energies favour large dipoles more than r²SCAN's do, so it probably exaggerates differences between layers. The slab's free faces can set its gap. The melt's height is fixed by an assumed volume for each oxide, which the added thickness mostly repeats.", "note": "This is one small glass. Its step scatters from glass to glass by 0.6 to 1.2 V, depending on the layer, so only the mean of many is a prediction. A state's shares are as the DFT code divides it among the atoms, and another division would give other shares.", "zero_of_the_shifts": "The blank only adds HfO₂ to HfO₂, which should shift nothing, yet its vacuum step lies 0.26 ± 0.05 V from that of the stack with no layer, for an unknown cause. So the zero of these shifts is unsure by about that much, and those from the blank were mostly more negative than the measured ones. This layer's mean shift is negative from the blank and positive from the stack with no layer, so the calculation doesn't show which way it moves a threshold.", "threshold_shift_of_all_cells_V": {"mean": -0.205, "standard_error": 0.081, "cells": 120, "mean_from_the_stack_with_no_layer": 0.043}, "r2SCAN": {"vacuum_step_hafnia_less_silica_eV": -1.244, "slab_gap_eV": 3.211, "highest_filled_state_shares": {"Si": 0.04, "O": 0.95, "Hf": 0.01, "Sn": 0.0, "Ca": 0.0}, "lowest_empty_state_shares": {"Si": 0.02, "O": 0.59, "Hf": 0.04, "Sn": 0.34, "Ca": 0.01}, "threshold_shift_V": -0.608, "largest_force_left_eV_per_angstrom": 0.095, "dopants": {"Ca": {"effective_coordination_number": 5.69, "oxygen_bond_angstrom": 2.32, "share_of_its_oxygens_on_Si": 0.58, "share_of_its_oxygens_on_Hf": 0.33}, "Sn": {"effective_coordination_number": 5.1, "oxygen_bond_angstrom": 2.049, "share_of_its_oxygens_on_Si": 0.22, "share_of_its_oxygens_on_Hf": 0.74}}, "Si_O_Si_bridges": 43, "oxygens_on_one_Si": 10, "O_O_bonds": 0}, "structure_from_the_learned_potentials": {"cell_angstrom": [10.5, 10.5, 29.0], "elements": "Si Si Si O O O O O Si O O O O O O O O O Si O Si O O O Si O O O O O Si O Si O O Si Si O Si Si Si O O O Si O O O Si O O Si O Si Si O O O O O O O O Si O O O Si Si O Si Si Hf O O Hf Hf O Hf O O O O O O Hf O Hf O Hf Hf O O Hf Hf O O O O Hf O O Hf O O O O Hf Hf Hf O Hf O O O O O Hf O O O O O Hf O Hf Hf O Hf O O O Hf O Hf O O O O O Hf O O O O O O O O Sn O O Sn O Ca Sn Sn Sn O O O Ca Sn O O O", "tags": "1010001100100101101101001010101101011000111101100110110100011001010110001221222122211212222212121222111211211122111121211121212211112222212111211111111111111111111111", "positions_angstrom": [[5.247, 5.164, 11.435], [5.356, 6.507, 5.811], [5.653, 1.353, 9.046], [4.18, 5.397, 5.65], [1.628, 4.806, 5.578], [1.114, 8.47, 7.745], [4.82, 1.974, 10.266], [8.12, 1.02, 18.305], [8.049, 5.33, 6.023], [6.78, 2.412, 8.476], [9.646, 2.294, 12.252], [6.089, 2.103, 5.959], [2.906, 4.525, 7.874], [1.726, 2.373, 12.965], [0.042, 10.028, 5.946], [10.212, 5.043, 11.878], [5.251, 6.023, 12.873], [6.75, 5.894, 5.217], [2.947, 5.593, 9.146], [6.76, 5.295, 10.875], [1.043, 8.726, 6.153], [5.471, 8.035, 9.726], [2.514, 9.02, 5.593], [9.442, 9.755, 8.279], [0.151, 1.949, 9.406], [4.476, 9.098, 7.497], [7.687, 8.371, 11.057], [7.927, 3.803, 6.531], [2.832, 9.604, 12.116], [8.487, 1.21, 6.728], [0.242, 4.795, 10.36], [0.998, 1.259, 10.6], [0.017, 8.71, 8.903], [0.361, 8.105, 12.428], [3.513, 2.834, 5.937], [0.635, 1.593, 12.193], [8.485, 1.623, 11.326], [0.571, 7.324, 5.492], [4.574, 1.642, 6.31], [4.758, 7.742, 8.331], [5.41, 2.246, 11.72], [9.056, 1.856, 9.794], [6.314, 10.466, 9.616], [7.022, 2.271, 11.635], [0.358, 5.767, 5.931], [0.687, 3.456, 9.594], [0.88, 9.2, 10.194], [5.62, 6.753, 7.393], [9.351, 6.058, 8.457], [1.548, 5.719, 9.996], [9.235, 5.004, 9.644], [4.083, 9.208, 5.916], [4.128, 5.34, 10.275], [4.247, 10.094, 12.774], [9.804, 0.37, 7.15], [9.662, 7.412, 9.262], [4.896, 7.964, 5.192], [0.142, 5.61, 7.552], [4.504, 1.344, 7.915], [8.362, 0.097, 11.679], [4.903, 3.709, 12.143], [0.369, 1.413, 7.855], [4.37, 0.25, 5.492], [5.995, 5.125, 14.116], [9.456, 5.36, 5.196], [4.434, 9.704, 14.348], [3.315, 7.041, 8.497], [1.234, 9.303, 11.798], [6.359, 9.107, 10.575], [8.207, 6.273, 7.343], [3.06, 4.377, 6.251], [7.349, 2.369, 6.939], [8.163, 0.002, 16.234], [9.922, 5.154, 23.752], [6.426, 7.961, 23.808], [8.259, 10.122, 19.732], [1.176, 9.112, 23.376], [9.924, 10.404, 23.753], [8.173, 3.862, 23.381], [2.931, 9.023, 20.029], [1.174, 7.642, 21.986], [1.172, 5.118, 21.794], [2.923, 5.155, 23.748], [8.094, 3.572, 17.987], [1.101, 1.19, 18.268], [2.924, 1.279, 22.278], [6.419, 6.19, 20.2], [8.176, 9.111, 23.381], [6.421, 2.712, 23.808], [6.423, 1.275, 22.283], [1.174, 3.862, 23.376], [8.172, 2.391, 21.994], [6.365, 3.698, 19.869], [2.925, 6.529, 22.278], [8.1, 4.932, 19.628], [4.682, 10.368, 21.795], [6.273, 8.957, 16.322], [2.925, 7.965, 23.803], [4.679, 5.119, 21.796], [4.674, 3.862, 23.378], [2.622, 4.287, 15.712], [3.144, 6.337, 20.113], [1.105, 10.169, 19.678], [8.175, 7.642, 21.992], [3.297, 1.372, 16.252], [9.884, 8.902, 19.906], [8.173, 5.115, 21.798], [2.888, 7.658, 18.486], [9.963, 7.489, 18.324], [2.852, 2.206, 18.186], [4.677, 7.643, 21.99], [9.922, 1.276, 22.281], [4.105, 9.256, 17.817], [10.201, 6.586, 16.428], [4.626, 1.212, 12.737], [4.938, 6.52, 18.081], [8.173, 10.366, 21.798], [6.484, 2.286, 18.421], [6.423, 5.152, 23.755], [0.912, 3.72, 17.688], [6.392, 9.048, 19.441], [8.229, 7.187, 13.236], [1.172, 10.368, 21.794], [9.015, 8.978, 12.643], [9.927, 7.964, 23.804], [4.601, 10.222, 19.707], [4.678, 9.112, 23.379], [1.172, 2.391, 21.987], [1.064, 4.705, 19.754], [4.77, 3.863, 17.8], [6.424, 0.998, 20.16], [9.854, 6.188, 20.065], [6.425, 6.526, 22.282], [4.675, 2.393, 21.989], [9.923, 6.527, 22.28], [6.424, 10.402, 23.757], [2.925, 10.405, 23.747], [8.549, 9.011, 17.693], [2.922, 2.715, 23.802], [9.9, 0.916, 20.167], [4.764, 5.035, 19.674], [2.893, 1.05, 20.056], [9.924, 2.714, 23.805], [9.547, 1.386, 16.284], [5.082, 4.004, 14.84], [4.689, 1.242, 18.344], [1.177, 8.74, 18.132], [9.883, 3.622, 19.769], [6.42, 1.106, 16.349], [4.723, 10.463, 16.291], [5.925, 6.247, 15.356], [2.92, 6.701, 16.532], [6.577, 7.766, 17.918], [0.414, 10.495, 12.635], [3.308, 2.639, 14.327], [1.238, 5.435, 16.494], [8.312, 5.575, 12.129], [4.377, 5.25, 16.353], [8.274, 9.633, 14.42], [7.406, 4.579, 13.601], [2.87, 3.764, 19.565], [6.317, 8.165, 14.148], [9.832, 2.347, 18.039], [5.474, 9.363, 11.983], [1.265, 6.219, 18.449], [8.054, 6.464, 18.204]]}, "structure_after_r2SCAN": {"cell_angstrom": [10.5, 10.5, 29.0], "elements": "Si Si Si O O O O O Si O O O O O O O O O Si O Si O O O Si O O O O O Si O Si O O Si Si O Si Si Si O O O Si O O O Si O O Si O Si Si O O O O O O O O Si O O O Si Si O Si Si Hf O O Hf Hf O Hf O O O O O O Hf O Hf O Hf Hf O O Hf Hf O O O O Hf O O Hf O O O O Hf Hf Hf O Hf O O O O O Hf O O O O O Hf O Hf Hf O Hf O O O Hf O Hf O O O O O Hf O O O O O O O O Sn O O Sn O Ca Sn Sn Sn O O O Ca Sn O O O", "tags": "1010001100100101101101001010101101011000111101100110110100011001010110001221222122211212222212121222111211211122111121211121212211112222212111211111111111111111111111", "positions_angstrom": [[5.274, 5.047, 11.406], [5.356, 6.507, 5.811], [5.679, 1.309, 9.015], [4.18, 5.397, 5.65], [1.628, 4.806, 5.578], [1.114, 8.47, 7.745], [4.833, 1.836, 10.267], [7.991, 0.72, 18.101], [8.049, 5.33, 6.023], [6.78, 2.412, 8.476], [9.62, 2.183, 12.287], [6.089, 2.103, 5.959], [2.906, 4.525, 7.874], [1.711, 2.373, 12.883], [0.042, 10.028, 5.946], [10.273, 4.893, 11.888], [5.327, 5.894, 12.854], [6.75, 5.894, 5.217], [2.971, 5.585, 9.142], [6.79, 5.11, 10.85], [1.043, 8.726, 6.153], [5.453, 8.005, 9.727], [2.514, 9.02, 5.593], [9.442, 9.755, 8.279], [0.142, 1.946, 9.394], [4.476, 9.098, 7.497], [7.694, 8.274, 10.964], [7.927, 3.803, 6.531], [2.866, 9.508, 11.992], [8.487, 1.21, 6.728], [0.293, 4.76, 10.354], [0.959, 1.223, 10.578], [0.017, 8.71, 8.903], [0.405, 8.017, 12.404], [3.513, 2.834, 5.937], [0.625, 1.526, 12.176], [8.497, 1.529, 11.308], [0.571, 7.324, 5.492], [4.574, 1.642, 6.31], [4.758, 7.742, 8.331], [5.416, 2.135, 11.714], [9.05, 1.886, 9.795], [6.374, 10.414, 9.526], [7.023, 2.13, 11.666], [0.358, 5.767, 5.931], [0.716, 3.439, 9.555], [0.863, 9.182, 10.195], [5.62, 6.753, 7.393], [9.351, 6.058, 8.457], [1.583, 5.702, 10.01], [9.271, 5.017, 9.669], [4.083, 9.208, 5.916], [4.163, 5.302, 10.257], [4.256, 9.987, 12.684], [9.804, 0.37, 7.15], [9.668, 7.409, 9.252], [4.896, 7.964, 5.192], [0.142, 5.61, 7.552], [4.504, 1.344, 7.915], [8.445, -0.02, 11.562], [4.889, 3.599, 12.093], [0.369, 1.413, 7.855], [4.37, 0.25, 5.492], [6.051, 4.969, 14.104], [9.456, 5.36, 5.196], [4.37, 9.491, 14.22], [3.315, 7.041, 8.497], [1.254, 9.235, 11.782], [6.399, 9.071, 10.503], [8.207, 6.273, 7.343], [3.06, 4.377, 6.251], [7.349, 2.369, 6.939], [8.019, -0.225, 16.051], [9.775, 4.78, 23.536], [6.278, 7.586, 23.592], [8.115, 9.788, 19.516], [1.028, 8.738, 23.16], [9.777, 10.029, 23.537], [8.026, 3.487, 23.165], [2.796, 8.68, 19.833], [1.027, 7.268, 21.77], [1.025, 4.743, 21.578], [2.776, 4.78, 23.532], [7.949, 3.276, 17.778], [0.942, 0.905, 18.073], [2.777, 0.904, 22.062], [6.28, 5.852, 19.982], [8.029, 8.736, 23.165], [6.274, 2.337, 23.592], [6.276, 0.9, 22.067], [1.026, 3.488, 23.16], [8.024, 2.016, 21.778], [6.227, 3.368, 19.673], [2.778, 6.154, 22.062], [7.959, 4.611, 19.416], [4.535, 9.993, 21.579], [6.154, 8.755, 16.151], [2.778, 7.59, 23.587], [4.532, 4.744, 21.58], [4.527, 3.487, 23.162], [2.551, 4.043, 15.568], [2.968, 5.978, 19.89], [0.957, 9.853, 19.466], [8.027, 7.267, 21.776], [3.162, 1.117, 16.065], [9.732, 8.56, 19.688], [8.026, 4.74, 21.582], [2.733, 7.366, 18.281], [9.827, 7.185, 18.102], [2.698, 1.904, 17.991], [4.529, 7.268, 21.774], [9.774, 0.901, 22.065], [3.928, 8.98, 17.6], [10.073, 6.318, 16.175], [4.623, 1.105, 12.728], [4.789, 6.256, 17.905], [8.026, 9.991, 21.582], [6.348, 1.982, 18.227], [6.276, 4.778, 23.539], [0.78, 3.448, 17.454], [6.247, 8.71, 19.174], [8.238, 7.013, 13.099], [1.025, 9.993, 21.578], [9.012, 8.812, 12.523], [9.78, 7.589, 23.588], [4.463, 9.889, 19.493], [4.53, 8.738, 23.163], [1.024, 2.016, 21.771], [0.936, 4.411, 19.518], [4.635, 3.594, 17.612], [6.282, 0.647, 19.944], [9.723, 5.848, 19.834], [6.278, 6.151, 22.066], [4.527, 2.018, 21.773], [9.776, 6.152, 22.064], [6.277, 10.028, 23.541], [2.778, 10.03, 23.531], [8.431, 8.714, 17.456], [2.775, 2.34, 23.586], [9.753, 0.564, 19.961], [4.623, 4.714, 19.476], [2.752, 0.704, 19.829], [9.777, 2.339, 23.589], [9.42, 1.135, 16.064], [5.075, 3.851, 14.74], [4.556, 0.93, 18.138], [1.03, 8.453, 17.922], [9.76, 3.291, 19.543], [6.28, 0.886, 16.153], [4.597, 10.228, 16.145], [5.936, 6.071, 15.349], [2.795, 6.462, 16.305], [6.459, 7.449, 17.633], [0.49, 10.432, 12.64], [3.308, 2.452, 14.23], [1.112, 5.176, 16.242], [8.349, 5.353, 12.09], [4.263, 5.032, 16.208], [8.155, 9.431, 14.237], [7.46, 4.406, 13.605], [2.722, 3.434, 19.361], [6.263, 7.969, 13.978], [9.704, 2.078, 17.811], [5.531, 9.335, 11.912], [1.126, 5.93, 18.201], [7.922, 6.165, 17.995]]}, "run_times": ["melt and quench of 2 cells with the learned potential PET-MAD, 64 runs (166 atoms): 2,030 to 5,473 s each on 4 vCPUs (AMD EPYC, Intel Xeon).", "r²SCAN relaxation, 126 runs (166 atoms): 122 to 878 s each on 16 vCPUs (AMD EPYC, Intel Xeon).", "HSE06 single point, 4 runs (166 atoms): 543 to 712 s each on 16 vCPUs (AMD EPYC, Intel Xeon)."]}